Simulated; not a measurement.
{"formula": "K2LiRhBr6", "space_group": "P-3m1", "property": "band gap", "method": {"name": "HSE06, without phonons or spin–orbit coupling, but for the values that name the coupling", "program": "dft", "known_error": "In our tests on 13 compounds of Ru, Rh or Os without moments, to which it gave under 2.3 eV, HSE06's gap was always wider than the measured one, by 0.35 eV on average."}, "notes": ["If this gap lies between the filled and the empty d levels of Rh, excitations within that shell can absorb light far below it."], "structure": {"cell": {"a": 7.183, "c": 6.324}, "sites": [["K", "2d", "1/3", "2/3", 0.2992], ["Li", "1a", 0, 0, 0], ["Rh", "1b", 0, 0, 0.5], ["Br", "6i", 0.1634, 0.8366, 0.7293]], "relaxed_in": "r²SCAN+rVV10", "starting_structure": "a calculated one, made by putting other elements into a structure from the Materials Project or the Crystallography Open Database and relaxing it with the learned potential PET-OMat"}, "values": {"band_gap_eV": 2.84, "gap_type": "indirect", "valence_top_at": "M", "conduction_bottom_at": "L", "least_direct_gap_eV": 2.9, "least_direct_gap_at": "L", "band_gap_with_spin_orbit_eV": 2.8}, "ground_state": {"method": "r²SCAN+rVV10", "program": "dft", "energy_above_hull_meV_per_atom": 6, "band_gap_eV": 1.66, "magnetic_order": "none"}, "notes_on_the_results": {"notes": ["The gap with spin–orbit coupling is HSE06's, less the 0.04 eV that the coupling takes from the gap in r²SCAN on this structure."]}, "run_times": {"this_property": ["HSE06 single point with band energies (10 atoms, 48 k-points, bands at 1 k-point): 10 s on 16 vCPUs (AMD EPYC).", "r²SCAN single point, 2 runs (10 atoms): 14 s (48 k-points) and 21 s (162 k-points) on 4 vCPUs (Intel Xeon).", "r²SCAN single point with band energies, 3 runs (10 atoms, 48 k-points): from 14 s (bands at 11 k-points) to 23 s (bands at 38 k-points) on 4 vCPUs (Intel Xeon), summing to 54 s.", "r²SCAN+SOC single point with band energies (10 atoms, 48 k-points, with a search for the band edges over many further k-points): 12 s on 16 vCPUs (Intel Xeon).", "Together these used 12 vCPU-minutes.", "Of these, the runs added for a study of the band edges with spin–orbit coupling (methods run: r²SCAN, r²SCAN+SOC) used 9.1 vCPU-minutes.", "A calculation may also rest on runs that weren't added for it."]}}